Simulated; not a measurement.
{"title": "Electromigration: the electrons' wind on Cu as it jumps into a vacancy of Cu3Al", "method": "Plane-wave PAW DFT, at 570 eV with a Fermi–Dirac smearing of 0.1 eV and no spin–orbit coupling, in a cell of 128 sites at the cold lattice. r²SCAN relaxed this named jump's ends, from shaken starts, and its path, by a nudged elastic band of five images that also tried three routes to the side, and searched its start and top for lower electronic states. Other routes through the crystal weren't searched here. On a spline through that band, and with no further relaxation, 9 images (half of them by symmetry) gave self-consistent Hamiltonians on 4×4×4 k-points, which the program projected on s, p and d orbitals on 2×2×2. The highest energy is that of a parabola through the top three. The wind is from our own script, and not from that program. It sets each Hamiltonian into the infinite crystal, solves for the scattered waves at the Fermi level (broadened by 0.06 eV) to all orders, fills them as a current would with one relaxation time for all, and sums their work on the atom and its yielding neighbours. Between images it interpolates the Hamiltonians by a cubic, and takes more points of that wherever the force peaks. PBEsol, RPBE and LAK take the same path, scaled to each one's own volume of the crystal, and start from the same spin state. This is a jump in the bulk, whereas atoms in a thin line mostly move along its boundaries and faces. LAK's energies aren't given.", "our tests": "From cells of 64 sites to ones of 108 or 125, r²SCAN's K changed by 1 to 11% for the own atoms of Al, Cu and Mo, by 9 µΩ·cm (over half of a value near zero) for Rh's, and by 40% for Ni in NiAl. From about 100 sites to twice as many, it changed by 7% for that jump and by 4% for one of Al in CuAl2. Twice as many images changed it by 2% or less for Mn in Cu and Nb in Al3Nb, by 3 and 12 µΩ·cm (17% and nearly all, of values near zero) for Ir in IrAl and Rh in RhSi, and by 6 to 48% for Co in Cu, Rh, Ir, W and Co2Si, whose electronic state seems to switch on the way. A band of 11 images changed it by at most 5% in five crooked jumps, and twice the broadening raised Mo's by 11%. On unrelaxed jumps in PBEsol, a rough second route through the program's own linear response gave the force at the top within about 15% in Cu and Al and 35% in Mo. The single relaxation time is untested, and matters most where electrons and holes nearly cancel.", "lab check": "This method missed its lab check. Against 14 firmly measured effective charges times resistivities, nearly all in noble or simple metals, the main method had the wrong sign in 1 (sodium, whose cold cell distorted), and erred by a factor of 1.7 on average, with a wrong sign counted as tenfold. Against 14 less certain ones it had the wrong sign in 4, and the factor was 3.3. In transition metals its sign was wrong in 3 of 4. Most measurements include the direct force, and laboratories differ severalfold. We found none for Ru, Mo, Rh, Ir, W or a compound.", "host": {"formula": "Cu3Al", "structure": "space group Pmmn", "space group": "Pmmn (59)", "a, b and c in r²SCAN, Å": [4.187, 5.14, 4.477]}, "jump": {"sites": "from the Cu site 4e to another", "length, Å": 2.56, "in units of a, b and c": [0.0, 0.5, 0.0], "its path, in r²SCAN": "With its copies this jump leads only among a few sites, so it carries no matter by itself."}, "result": {"about": "K is the current's work over the whole jump, divided by the jump's length, the charge e and the current density. It's negative where the atom is pushed along the electrons' flow, towards the anode, and K over the metal's resistivity is the wind's part of this jump's effective charge Z*. The field's direct force isn't in it. An element's measured Z* combines all the jumps that carry it through the crystal, and a solute's also has the flow of vacancies around it.", "the wind's coefficient K, in µΩ·cm, for a current along the jump": {"r²SCAN": -124, "PBEsol": -119, "RPBE": -115, "LAK": -122}, "K with the Fermi level 0.05 eV lower and higher, in r²SCAN": [-122, -124], "direction": "As calculated, with the current along the jump, the wind pushes it along the electrons' flow in each method, and their range is 8% of their mean.", "the size of its mean force at 10 MA/cm², in r²SCAN, eV/µm": 0.12, "the highest energy over the start, with no current, eV": {"r²SCAN": 0.74, "PBEsol": 0.71, "RPBE": 0.59}, "rates": {"about": "The common logarithm of (kT/h) exp(−E/kT), per second, for this jump once the vacancy is there, with the highest energy as E. The prefactor is assumed, so it may be a power of ten or two off. In our tests, larger cells changed such barriers by up to 7%, or by up to about 2.5 powers of ten at 105 °C.", "105 °C": {"r²SCAN": 3.0, "PBEsol": 3.4, "RPBE": 5.0}, "400 °C": {"r²SCAN": 7.6, "PBEsol": 7.8, "RPBE": 8.7}}}, "along the path, in r²SCAN": {"the atom's progress along the jump at each image, Å": [0.0, 0.27, 0.58, 0.93, 1.28, 1.63, 1.98, 2.3, 2.56], "energy at each image, eV": [0.0, 0.12, 0.39, 0.65, 0.74, 0.65, 0.39, 0.12, 0.0], "K in each stretch between images, µΩ·cm": [-31, -83, -156, -199, -199, -156, -83, -31], "its nearest atoms in r²SCAN, Å": {"at the start": ["2 Al at 2.54", "3 Cu at 2.55", "2 Cu at 2.56", "2 Al at 2.58", "1 Cu at 2.59", "1 Cu at 2.60"], "at the top": ["1 Cu at 2.29", "2 Al at 2.40", "1 Cu at 2.47", "4 Cu at 2.70"]}, "the whole defect's resistivity, µΩ·cm per at.%": {"by our script, with Ziman's formula, along the jump": {"at the start": 3.86, "at the middle image": 7.75}, "at the start, as a mean over directions": {"by that formula": 3.47, "by the program's own solver, in r²SCAN": 3.33}}}, "series": ["The electrons' wind on the host atoms in conductors for wiring"], "structures, in r²SCAN": {"crystal": {"primitive vectors, Å": [[-4.1871, 0.0, 0.0], [0.0, 0.0, -4.4774], [0.0, -5.1395, 0.0]], "atoms, Å": ["Al 0 0 -1.4999", "Al -2.0935 -2.5698 -2.9775", "Cu 0 -2.5698 -1.4883", "Cu -2.0935 0 -2.9892", "Cu 0 -3.8501 -3.7419", "Cu 0 -1.2894 -3.7419", "Cu -2.0935 -3.8592 -0.7356", "Cu -2.0935 -1.2803 -0.7356"], "supercell, in primitive vectors": [[-2, 2, 0], [-2, -2, 0], [2, 0, 2]]}, "the jump's two sites, Å": [[0.0, -3.8501, -3.7419], [0.0, -1.2894, -3.7419]], "the atom and its nearest at the start, from its first site": ["Cu 0 -0.001 0.009", "Al 2.048 1.31 0.746", "Al -2.048 1.31 0.746", "Cu 0 1.294 -2.183", "Cu -2.083 0.006 -1.461", "Cu 2.083 0.006 -1.461", "Cu 2.089 -1.284 0.753", "Cu -2.089 -1.284 0.753", "Al 0 -1.284 -2.228", "Al 0 -1.298 2.243", "Cu 0 1.262 2.267", "Cu 0 -2.597 -0.001", "Cu 2.092 -2.566 -1.469", "Cu -2.092 -2.566 -1.469", "Cu -2.089 2.571 -1.473", "Cu 2.089 2.571 -1.473", "Cu 2.092 -0.012 3.002", "Cu -2.092 -0.012 3.002", "Cu -4.182 0.006 0.003", "Cu 4.182 0.006 0.003"], "the atom and its nearest at the top, from its first site": ["Cu 0 1.287 -0.185", "Cu 0 1.281 -2.473", "Al 2.167 1.279 0.846", "Al -2.167 1.279 0.846", "Cu 0 1.282 2.285", "Cu -2.042 2.533 -1.43", "Cu 2.042 2.533 -1.43", "Cu -2.042 0.027 -1.429", "Cu 2.042 0.027 -1.429", "Al 0 3.813 -2.182", "Al 0 -1.25 -2.181", "Cu 2.071 3.846 0.753", "Cu -2.071 3.846 0.753", "Cu 2.074 -1.288 0.753", "Cu -2.074 -1.288 0.753", "Al 0 3.822 2.221", "Al 0 -1.257 2.221", "Cu 0 5.148 0.011", "Cu 0 -2.585 0.012"]}, "run_times": ["r²SCAN relaxation of the perfect crystal (8 atoms): 49 s on 8 vCPUs (AMD EPYC).", "r²SCAN relaxations and nudged elastic band in the DFT code (127 atoms): 12,163 s on 16 vCPUs (Intel Xeon).", "r²SCAN single points along a jump, with their models in local orbitals, in the DFT code (127 atoms): 1,486 s on 32 vCPUs (AMD EPYC).", "PBEsol stresses of the perfect crystal, for its volume, in the DFT code (8 atoms): 100 s on 8 vCPUs (AMD EPYC).", "PBEsol single points along a jump, with their models in local orbitals, in the DFT code (127 atoms): 1,176 s on 32 vCPUs (Intel Xeon).", "RPBE stresses of the perfect crystal, for its volume, in the DFT code (8 atoms): 96 s on 8 vCPUs (AMD EPYC).", "RPBE single points along a jump, with their models in local orbitals, in the DFT code (127 atoms): 1,782 s on 32 vCPUs (Intel Xeon).", "LAK stresses of the perfect crystal, for its volume, in the DFT code (8 atoms): 55 s on 8 vCPUs (AMD EPYC).", "LAK single points along a jump, with their models in local orbitals, in the DFT code (127 atoms): 1,847 s on 32 vCPUs (Intel Xeon).", "r²SCAN residual resistivity in the DFT code (127 atoms): 675 s on 16 vCPUs (Intel Xeon)."]}